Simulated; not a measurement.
{"formula": "LiHg", "space_group": "Pm-3m", "property": "surface energy and work function", "of": {"face": "(1 1 1)", "terminations": ["Hg, with Li at 0.95 Å beneath it as cut", "Li, with Hg at 0.95 Å beneath it as cut"]}, "method": {"name": "r²SCAN on a slab", "program": "dft", "known_error": "In our r²SCAN tests, work functions were 0.2 eV too low on average and up to 0.7 (37 faces of 16 crystals), and five elements' mean surface energies within 21% of measurement; compounds' are untested."}, "notes": ["The surface stress is rough: in our test on one face of a metal, it went from 0.8 to 1.9 N/m with the mesh and the thickness.", "The cut breaks 31.9 Li–Hg (2.86 Å), 15.9 Hg–Hg (3.30 Å) and 15.9 Li–Li (3.30 Å) bonds per nm², for the two new faces together.", "The slab's two sides differ, so its energy and stress are their means, and any pair of numbers is in the order of the terminations.", "The slab is bare and stoichiometric. A learned potential (PET-OMat) chose its cut and starting positions, from which r²SCAN relaxed it, with its middle held. A reconstruction may have been missed, and no other thickness was tried.", "The values leave out spin–orbit coupling."], "structure": {"cell": {"a": 3.298}, "sites": [["Li", "1a", 0, 0, 0], ["Hg", "1b", 0.5, 0.5, 0.5]], "relaxed_in": "r²SCAN", "starting_structure": "a measured one from the Crystallography Open Database", "slab": {"atoms": 16, "thickness_A": 15.2, "surface_cell": {"a": 4.66, "b": 4.66, "gamma": 60.0}}}, "values": {"mean_surface_energy_J_per_m2": 0.68, "work_function_eV": [3.81, 2.83], "mean_tensile_surface_stress_averaged_over_directions_N_per_m": 0.2, "outer_atoms_move_out_from_slab_middle_A": [{"Hg": -0.15}, {"Li": -0.14}]}, "ground_state": {"method": "r²SCAN", "program": "dft", "energy_above_hull_meV_per_atom": 0, "magnetic_order": "none"}, "notes_on_the_results": {"notes": ["Another cut of this face gives 0.66 J/m²."]}, "run_times": {"this_property": ["The learned potential PET-OMat, first guess at the structure, which DFT may not use (2 atoms): 8 s on 4 vCPUs (AMD EPYC).", "The learned potential PET-OMat, screening and relaxations of candidate slabs, 3 runs (at most 112 atoms): from 17 s (1 face) to 50 s (7 faces) on 16 vCPUs (AMD EPYC), summing to 84 s.", "r²SCAN relaxation in a fixed cell, 2 runs (cell with vacuum, 4 steps): 13 s (10 atoms, 121 k-points) and 21 s (14 atoms, 88 k-points) on 4 vCPUs.", "r²SCAN single point, 4 runs: from 7 s (2 atoms, 5,780 k-points) to 29 s (14 atoms, 204 k-points, cell with vacuum) on 4 vCPUs, summing to 86 s.", "r²SCAN relaxation in a fixed cell, 3 runs (cell with vacuum): from 12 s (16 atoms, 64 k-points, 4 steps) to 41 s (32 atoms, 40 k-points, 8 steps) on 16 vCPUs (AMD EPYC), summing to 73 s.", "r²SCAN single point, 2 runs (cell with vacuum): 22 s (20 atoms, 153 k-points) and 30 s (32 atoms, 84 k-points) on 16 vCPUs (AMD EPYC).", "r²SCAN single point, 4 runs: from 14 s (2 atoms, 5,040 k-points) to 41 s (4 atoms, 2,940 k-points) on 4 vCPUs (AMD EPYC), summing to 1.7 min.", "Together these used 71 vCPU-minutes.", "These runs were for 5 cuts of its faces together."]}}